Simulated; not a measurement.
{"formula": "C14H18BrNOS", "space_group": "P2_1", "property": "band gap under pressure", "method": {"name": "r²SCAN+rVV10, from cells of slightly less and more volume with the shape and atoms relaxed, at 0 K", "program": "dft", "known_error": "In our tests of r²SCAN on nine mostly stiff crystals without moments, the gap's dE/d ln V was on average 1.0 eV from the measured one and its dE/dP 7 meV per GPa, though a soft crystal's error per GPa can be many times that."}, "notes": ["Its molecules, chains or layers are only weakly bound to one another, so the modulus, and any slope per GPa, is rough.", "The remaining notes are on the crystal's structure and ground state.", "In a crystal of molecules, the gap in r²SCAN+rVV10 was typically 35 to 45% narrower than by G₀W₀ in our tests."], "caution": "The crystal's structure or ground state is in some doubt; see the notes after the results.", "values": {"gap_slope_with_pressure_meV_per_GPa": -104, "gap_slope_with_log_volume_eV": 1.11, "least_direct_gap_slope_with_log_volume_eV": 1.07, "hydrostatic_bulk_modulus_GPa": 10.6}, "structure": {"cell": {"a": 11.1, "b": 4.901, "c": 13.128, "beta": 92.37}, "sites": [["C", "2a", 0.0467, 0, 0.2354], ["C", "2a", 0.0342, 0.636, 0.1131], ["C", "2a", 0.0779, 0.5228, 0.7678], ["C", "2a", 0.0911, 0.154, 0.8903], ["C", "2a", 0.1046, 0.8077, 0.1761], ["C", "2a", 0.1184, 0.1262, 0.5321], ["C", "2a", 0.1457, 0.3482, 0.8305], ["C", "2a", 0.2018, 0.9202, 0.4842], ["C", "2a", 0.2403, 0.7955, 0.1821], ["C", "2a", 0.2997, 0.7678, 0.0827], ["C", "2a", 0.3076, 0.8304, 0.5541], ["C", "2a", 0.3836, 0.9407, 0.0528], ["C", "2a", 0.391, 0.0671, 0.5803], ["C", "2a", 0.4261, 0.661, 0.3191], ["H", "2a", 0.042, 0.174, 0.4801], ["H", "2a", 0.0998, 0.1366, 0.2842], ["H", "2a", 0.0761, 0.4836, 0.0662], ["H", "2a", 0.0818, 0.0486, 0.6027], ["H", "2a", 0.1215, 0.6759, 0.7228], ["H", "2a", 0.1453, 0.0187, 0.9387], ["H", "2a", 0.1643, 0.318, 0.5506], ["H", "2a", 0.1501, 0.7406, 0.4593], ["H", "2a", 0.2381, 0.0073, 0.415], ["H", "2a", 0.2755, -0.0249, 0.2223], ["H", "2a", 0.2741, 0.5934, 0.0353], ["H", "2a", 0.2757, 0.7414, 0.6247], ["H", "2a", 0.3583, 0.6697, 0.5167], ["H", "2a", 0.3448, 0.2239, 0.6229], ["H", "2a", 0.4107, 0.1148, 0.0996], ["H", "2a", 0.4266, 0.915, -0.0192], ["H", "2a", 0.4205, 0.162, 0.5098], ["H", "2a", 0.4888, 0.2754, 0.3466], ["O", "2a", 0.4412, 0.9089, 0.3229], ["N", "2a", 0.5039, 0.4778, 0.3586], ["S", "2a", 0.2903, 0.509, 0.2648], ["Br", "2a", 0.3167, 0.3787, 0.8326]], "relaxed_in": "r²SCAN+rVV10", "starting_structure": "a measured one from the Crystallography Open Database"}, "ground_state": {"method": "r²SCAN+rVV10", "program": "dft", "energy_above_hull_meV_per_atom": 180, "band_gap_eV": 3.77, "magnetic_order": "none"}, "notes_on_the_results": {"notes": ["With 2% less and more volume (steps of 0.02 in ln V), and the shape and atoms relaxed, the pressure changes by +0.23 and −0.19 GPa, which is a bulk modulus of 10.6 GPa. Each 1% of volume changes a by 0.21%, b by 0.29% and c by 0.51%, and the angles too.", "The r²SCAN+rVV10 gap changes by −22 meV when squeezed and by +22 meV when stretched, so dE/d ln V is 1.11 eV and dE/dP is −104.1 meV per GPa.", "The least direct gap changes by −22 meV when squeezed and by +21 meV when stretched, so its dE/d ln V is 1.07 eV and its dE/dP is −100.8 meV per GPa.", "The remaining notes are on the crystal's structure and ground state.", "The crystal's relaxation moved far from the starting structure.", "Its volume ends 10% smaller and its cell's c ends 8% shorter than in the measured structure from which it began. The calculation leaves out thermal and zero-point expansion."]}, "run_times": {"this_property": ["r²SCAN+rVV10 relaxation in a fixed cell, 9 runs (72 atoms, 72 k-points): from 51 s (1 step) to 5.9 min (11 steps) on 16 vCPUs, summing to 28 min.", "r²SCAN+rVV10 single point with band energies, 3 runs (72 atoms, 12 k-points, bands at 50 k-points): 33 to 64 s each on 16 vCPUs (Intel Xeon), summing to 2.4 min.", "Together these used 8.2 vCPU-hours."]}}